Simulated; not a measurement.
{"formula": "Hg3Te2Se", "space_group": "Imm2", "property": "Bader charges", "method": {"name": "r²SCAN+rVV10, with Bader's analysis of the density", "program": "our DFT code", "known_error": "In our tests on over 100 crystals, our DFT code's and VASP's mean charges of an element differed by 0.01 e in the median, and by about 0.3 e at most, in perchlorates, where our DFT code's match a calculation with all the electrons."}, "notes": ["Sites are numbered by element in the order of the structure's list, and are given only where an element's atoms differ by 0.05 e or more.", "A Bader charge is not an oxidation state: in a salt it's usually smaller, and in an alloy it also counts how the atoms share the space.", "Our own script averages the atoms' charges, and gives any maximum of the density on a bond between two like atoms of a non-metal or metalloid to those atoms.", "Electrons between the atoms, as in an electride, count as an atom's unless the density has a maximum there.", "The values leave out spin–orbit coupling."], "caution": "The crystal's structure or ground state is in some doubt; see the notes after the results.", "structure": {"cell": {"a": 4.53, "b": 13.592, "c": 6.381}, "sites": [["Hg", "2a", 0, 0, 0], ["Hg", "4d", 0, 0.3414, 0.0251], ["Te", "4d", 0, 0.166, 0.2644], ["Se", "2b", 0, 0.5, 0.2698]], "relaxed_in": "r²SCAN+rVV10", "starting_structure": "a calculated one from the Alexandria database"}, "values": {"mean_charges_e": {"Hg": 0.25, "Te": -0.16, "Se": -0.44}, "charges_of_unlike_sites_e": {"Hg1": 0.3, "Hg2": 0.23}, "mean_basin_volumes_Å3": {"Hg": 29.1, "Te": 38.9, "Se": 31.4}}, "ground_state": {"method": "r²SCAN+rVV10", "program": "our DFT code", "energy_above_hull_meV_per_atom": 14, "magnetic_order": "none"}, "notes_on_the_results": {"notes": ["The remaining notes are on the crystal's structure and ground state.", "The ground state's bands, in r²SCAN+rVV10, touch or overlap only slightly, and that functional can close a real gap."]}, "run_times": {"this_property": ["Our DFT code, r²SCAN+rVV10 single point with Bader charges (6 atoms, 480 k-points): 47 s on 4 vCPUs (AMD EPYC)."]}}